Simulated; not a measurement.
{"step": "MoOCl4* + H* → MoOCl3* + HCl*", "covered_by": "H*, 12 in the cell, or 10.7 a nm²", "face": "Mo(110)", "about": "Part of a network of reactions for the thermal atomic layer deposition of Mo on itself. The slab was cut from the crystal at rev-vdW-DF2's lattice (a = 3.149 Å), and is 6.7 Å thick, with its lowest 50% of atoms held. In rev-vdW-DF2's tests of this slab with Cl, CO and an adatom, a finer k-mesh than the energies' moved an energy of adsorption by up to 0.03 eV (1.5%), a wider cell (where the site was the same) by 0.02 eV (0.8%), and more held layers by 0.02 eV (0.9%), where the percentages are of those energies' mean size. ", "method": "Plane-wave PAW DFT in our DFT code. rev-vdW-DF2 made the structures and vibrations, from starts that learned potentials proposed, and r²SCAN+rVV10, optB88-vdW and RPBE are single points on those structures. optB88-vdW is close kin to rev-vdW-DF2, so their agreement shows little. RPBE has no dispersion, so it binds large fragments too weakly, to the slab and to each other. A star marks what is adsorbed. Energies are electronic, with no zero-point energy unless they say so. PET-MAD ran with D3 dispersion. The slab is Mo64, with its lowest 32 atoms held, in a cell of 1.12 nm² by 25 Å, with a dipole correction. Its k-mesh is 2×2 shifted for structures and 3×3 for energies, which are extrapolated from a Gaussian smearing of 0.2 eV. Each energy had a search for lower electronic states. rev-vdW-DF2's also tested for a magnet, and the other methods have spin only where it found one. In a bond or a structure the slab's atoms are marked (s) and the layer's (l), and z is from the slab's highest atom under the layer alone. Atoms count as bonded within 1.22 times the sum of their covalent radii plus 0.1 Å, and hollows of different stacking aren't told apart. Wavenumbers are with the slab held still, so by the reduced mass the stretch of a bond to one of its atoms is too low, by up to about half where that atom is much the lighter. The layer is held still too, so the stretch of a heavy atom's bond to one of its light atoms can be several times too low. The layer's copies are spectators, and whatever the equation names is added to them. Every structure has that same count, which stay whole on the slab but are arranged anew, and its energy is taken against the layer alone, as its own search arranged it, which needn't be the lowest way. What is added can squeeze the spectators into the rest of a small cell, which can cost more than on a wide face at this coverage. Only a metal atom that is added, bare or in a complex, may bond to spectators, and not if one of its ligands is their like. Any other bond to one counts as another species, and so as another step. Whether such a layer would form, or last at a process's temperature, isn't tested here. Each reactant and product is at its lowest found, in a cell of its own with the whole layer. But MoOCl4* was sought by landing the free molecule, so a lower form may lie behind a barrier. A path may pass through such a form, and the values still count from the given one.", "the_layer_alone_in_rev-vdW-DF2": {"copies_by_their_bonds": {"H to 3 Mo": 12}}, "search": "The learned potential PET-MAD began 36 scans and 80 guesses with the bonds half made, and refined the lowest. DFT tried 2 of its lowest paths, and a lower one may exist. Moves between sites, of the spectators too, are taken to be faster than the step.", "known_errors": ["Against 15 barriers of small molecules on Ru, Rh, Ir and NiAl, derived from measurements (three are those of functionals that match molecular beams, one of them RPBE), the mean absolute error was 0.41 eV (46% of the mean size) in rev-vdW-DF2, 0.50 (55%) in r²SCAN+rVV10, 0.35 (39%) in optB88-vdW and 0.16 (18%) in RPBE. On average rev-vdW-DF2 put the 7 from the gas 0.56 eV (77%) too low, the 5 splittings on the surface 0.29 eV (31%) too low and the 3 recombinations 0.28 eV (22%) too high. In rev-vdW-DF2, 29 differences between them of over 0.2 eV (0.87 on average) were 58% off, and 86% had the right sign. So rev-vdW-DF2 missed our pass mark (0.2 eV and 25%, with differences under 50% off and 85% right in sign). RPBE met it. Trends between faces are barely tested. No measured case had a halogen, a precursor or a large ligand, or was on Mo or a silicide.", "In all 26 whole reactions that were checked against tabulated enthalpies (of metal halides, carbonyls and RuO₄), all four methods put the way from the gaseous precursor to the film too far uphill, by a mean 1.6 to 1.9 eV a molecule (47% to 57% of the mean size). Their spread doesn't show this error, and how it's shared among the steps is unknown.", "That check is of clean faces. Among spectators only two values were checked, water's binding among O on Ru and CO's barrier to burning among O on Rh (with 0.44 of a layer, against the measured 0.5), and the mean absolute error was 0.18 eV (20% of the mean size) in rev-vdW-DF2, 0.33 (37%) in r²SCAN+rVV10, 0.18 (21%) in optB88-vdW and 0.27 (30%) in RPBE. These are too few for a pass.", "A lower arrangement may exist. A fragment that is no step's reactant has seldom had such a start.", "Of 161 random states and tops on covered faces, a search twice as long from another seed found one lower by over 0.1 eV for 29 (18%), by 1.12 eV at most, and only a higher one for 25. It found one for 1 of the 2 that had none.", "In 14 random cases with no spin in the narrower cells, VASP's r²SCAN+rVV10 gave the saddles' heights over their two ends within 0.008 eV of this program's on average (1.0% of their mean size), and 0.04 eV at worst."], "outcome": "On the lowest proposed path DFT couldn't converge this step's saddle, so the barrier is only an estimate, which may be too high or too low. The top is no stationary point: DFT relaxed it with its reacting coordinates held where PET-MAD's path was highest, and with springs on any other bond within the adsorbate that was about to part. Its distances from the slab were held too, as a first relaxation slid away from that point or was otherwise unsound. ", "in_rev-vdW-DF2": {"apart": {"MoOCl4*": "Mo to 4 Mo; Cl to 2 Mo (×2); Cl to 1 Mo; O to 3 Mo", "H*": "H to 3 Mo", "MoOCl3*": "Mo to 4 Mo; Cl to 1 Mo; Cl to 3 Mo; Cl to 2 Mo; O to 3 Mo"}, "at_the_top": {"bonds_to_the_slab_Å": {"Mo1–Mo(s)": [2.45, 2.55, 3.0, 3.41], "Cl2–Mo(s)": [2.97], "Cl3–Mo(s)": [2.62], "Cl4–Mo(s)": [2.55, 2.57, 2.71], "O6–Mo(s)": [2.04, 2.13]}, "own_bonds_Å": {"Mo1–Cl3": 2.4, "Mo1–Cl4": 2.87, "Mo1–Cl5": 2.37, "Mo1–O6": 2.2, "Cl2–H7": 1.28}, "bader_charge_e": -1.67, "bader_charges_e": {"Mo1": 1.07, "Cl2": -0.32, "Cl3": -0.53, "Cl4": -0.56, "Cl5": -0.56, "O6": -1.1, "H7": 0.33}, "work_function_eV": {"the_layer_alone": 4.84, "with_it": 5.35}, "wavenumbers_cm-1": "332i 58i 55 63 83 85 93 95 118 137 153 160 167 187 221 297 331 372 399 469 2777", "to_the_nearest_spectators_Å": ["Mo1–H(l) 2.07", "Cl3–H(l) 2.74", "Cl2–H(l) 2.86"]}}, "doubts": ["Some of these results are doubtful; see the notes after them."], "notes_on_the_results": {"doubts": ["In rev-vdW-DF2 3 of 6 starts of MoOCl4* didn't stay as they were. The lowest of those became MoOCl3* + Cl*, 0.70 eV below the given state, which may be short-lived.", "On PET-MAD 9 of 56 starts of MoOCl4* broke up, so it may split where it reaches the slab, as most of those starts put it in a ready hole in the layer. Its state is only the lowest that stayed whole.", "In rev-vdW-DF2 2 of 4 starts of MoOCl4* on the clean face didn't stay as they were. The lowest of those became MoOCl2* + 2 Cl*, 1.17 eV below the given state, which may be short-lived.", "On PET-MAD 63 of 64 starts of MoOCl4* on the clean face broke up, so it may split as it lands. Its state is only the lowest that stayed whole.", "On PET-MAD 8 of 56 starts of MoOCl3* broke up, so it may split where it reaches the slab, as most of those starts put it in a ready hole in the layer. Its state is only the lowest that stayed whole.", "In rev-vdW-DF2 1 of 5 starts of MoOCl3* on the clean face didn't stay as they were. The lowest of those became MoOCl2* + Cl*, 0.23 eV below the given state, which may be short-lived.", "On PET-MAD 60 of 64 starts of MoOCl3* on the clean face broke up, so it may split as it lands. Its state is only the lowest that stayed whole."]}, "run_times": ["a search for a fragment's layers with the learned potential PET-MAD (90 atoms): 822 s on 16 vCPUs (AMD EPYC).", "anneals by molecular dynamics, and relaxations with a learned potential, and not DFT (76 atoms): 95 s on one shared H100.", "relaxations with a learned potential, and not DFT (76 atoms): 1 s on one shared H100.", "rev-vdW-DF2 relaxation of a slab in our DFT code, 5 runs (76 atoms): 32 to 179 s each on 16 vCPUs (AMD EPYC, Intel Xeon).", "rev-vdW-DF2 single point on a slab in our DFT code, with a search for lower electronic states, 4 runs (76 to 83 atoms): 19 to 606 s each on 16 vCPUs (AMD EPYC).", "a search for a fragment's poses with the learned potential PET-MAD (70 atoms): 375 s on 16 vCPUs (AMD EPYC).", "a search for a step's saddles with the learned potential PET-MAD, 2 runs (71 to 83 atoms): 626 to 2,391 s each on 16 vCPUs (AMD EPYC).", "a search for a fragment's poses among spectators with the learned potential PET-MAD (82 atoms): 559 s on 16 vCPUs (AMD EPYC).", "rev-vdW-DF2 search for a saddle and its ends in our DFT code, with the learned potential PET-MAD choosing the steps (83 atoms): 758 s on 16 vCPUs (AMD EPYC).", "r²SCAN+rVV10 single point on a slab in our DFT code, with a search for lower electronic states, 2 runs (76 to 83 atoms): 164 to 286 s each on 16 vCPUs (AMD EPYC).", "optB88-vdW single point on a slab in our DFT code, with a search for lower electronic states, 2 runs (76 to 83 atoms): 36 to 73 s each on 16 vCPUs (AMD EPYC).", "RPBE single point on a slab in our DFT code, with a search for lower electronic states, 2 runs (76 to 83 atoms): 33 to 59 s each on 16 vCPUs (AMD EPYC).", "rev-vdW-DF2 relaxation of a held top in our DFT code, with the learned potential PET-MAD choosing the steps (83 atoms): 205 s on 16 vCPUs (AMD EPYC).", "rev-vdW-DF2 force constants of an adsorbate by finite differences in our DFT code, 2 runs (83 atoms): 324 to 521 s each on 16 vCPUs (AMD EPYC)."]}